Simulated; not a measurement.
{"title": "Si₂H₆(g) → Si₂H₅* + H*, at the two atoms of one dimer (bare Ge and bare Ge) on Si(001)-2×1, with its top three layers of Ge", "sort": "dissociative adsorption", "process": "epitaxy on Si from the vapour, or its doping, pretreatment or contamination", "equation": "Si₂H₆(g) → Si₂H₅* + H*", "surface": "Si(001)-2×1, with its top three layers of Ge: rows of dimers, eight to a cell. It is clean. The site is the two atoms of one dimer (Ge and Ge), which are bare. In the equation, * marks a group on the surface.", "molecules": ["disilane"], "series": [{"series": "dissociative adsorption, as the top layers change (reaction: Si₂H₆(g) → Si₂H₅* + H*; crystal: Si; face: (001)-2×1; cover of the other sites: none; site: the two atoms of one dimer)", "what_changes": "the top layers", "here": "with its top three layers of Ge, at the two atoms of one dimer (bare Ge and bare Ge)"}, {"series": "dissociative adsorption, as the reaction changes (crystal: Si; face: (001)-2×1; cover of the other sites: none; top layers: with its top three layers of Ge; at the two atoms of one dimer (bare Ge and bare Ge))", "what_changes": "the reaction", "here": "Si₂H₆(g) → Si₂H₅* + H*"}], "method": {"slab": "The slab has 7 atomic layers, and was built at the bulk's r²SCAN+rVV10 lattice constants. Its lowest two layers are held, as is the underside's ending of H. The top's reconstruction and cover were chosen, and weren't tested against others. For this record DFT relaxed all but the 64 held atoms of the slab's 144 (Ge₄₈Si₆₄H₃₂), in a periodic cell of 15.37 by 15.37 Å at 90° (2.36 nm²) that is 27.5 Å high.", "dft": "Plane-wave PAW DFT in our DFT code, with a cutoff of 510 eV (around which the plane waves fade out), the single k-point (0.25, 0.25), Gaussian smearing of 0.02 eV and a dipole correction. Each gas is one molecule in a box, at the same cutoff. Structures were converged on r²SCAN+rVV10's own forces, to 0.03 eV/Å unless a doubt says otherwise, by our optimiser, in which a learned potential only chooses the next point. Each energy is then a single point with a search for lower electronic states, magnetic ones included. The values in HSE06-D3(BJ), rev-vdW-DF2 and RPBE are such single points on r²SCAN+rVV10's structures, and not those methods' own minima or saddles. RPBE has no dispersion term, so can put a state that dispersion binds, as it does a large adsorbed molecule, far too high.", "search": "Paths were searched with the potential PET-MAD (PET-MAD-S 1.6, learned from r²SCAN without spin), with D3(BJ) added. From 2 choices of reacting atoms it relaxed 219 poses with the bonds half made, tried to climb from 33 of them to saddles, and drove the bonds from 36 other starts, and found 11 paths, repeats included. Some of those tries were on this slab with its other bare atoms of group IV capped by H, since the potential can let them catch the fragments. A saddle from there was only a first guess on the bare slab. 3 of the lowest paths were then tried in DFT. The record gives one that runs downhill from the gas if there is one, and otherwise the lowest, preferring those without side reactions. Each saddle has a negative curvature in DFT, and was followed down on both sides. A lower path, or another reaction altogether, may exist. Any barrier between the gas and the path's start wasn't searched for in DFT.", "zero_point_terms": "They are harmonic, from the vibrations of 14 atoms at and around the reacting bonds, with all the others held. Each is for r²SCAN+rVV10's own states, and needn't suit a method whose value is between others.", "warnings": "The optimiser's points go through the program's interface for dynamics, which can warn of a trajectory's energy whenever the search jumps to an unrelated structure. A real change of electronic state at a given structure shows against its single point, and is then listed as a doubt."}, "known_errors": ["This sort of step missed our check against measurements. Against 3 measured activation energies of hydrides' and HCl's sticking on Si(001) and Ge(001), with zero-point terms added and the lowest of our mechanisms for each, r²SCAN+rVV10 was off by 0.33 eV on average (98% of their mean size), and too low in each. On the same structures the error was 0.26 eV (77%) in HSE06-D3(BJ), 0.21 eV (62%) in rev-vdW-DF2, 0.19 eV (57%) in RPBE. An apparent activation energy of sticking is only a rough measure of the saddle's energy from the gas.", "In 94 random steps of this kind, a second search with two to four times the tries found a path more than 0.1 eV lower, or one with no barrier, in 6, where barriers averaged 1.0 eV. Six slower ones hadn't ended, and neither search can find a mechanism that wasn't among its routes.", "On our structures, mostly of non-metals, VASP's single points repeated 133 of r²SCAN+rVV10's barriers to 0.008 eV on average (1% of their mean size), and 159 reaction energies to 0.012 eV (1%). A finer k-mesh moved such values by under 0.01 eV on average (under 1%), and by 0.17 eV at most.", "Energies are electronic ones, extrapolated to no smearing, with no zero-point, thermal or entropy terms and no spin–orbit coupling. They hold for this slab and coverage, and the slab's size wasn't varied for this case."], "reacting_bonds": {"site_and_mechanism": "Si₂H₅ goes to a surface Ge atom and H to the other", "bonds_to_form": ["Si146–Ge11", "H147–Ge12"], "bonds_to_break": ["Si146–H147"]}, "outcome": "One saddle was found on the path.", "values": [{"quantity": "barrier", "definition": "The energy of the saddle less that of the adsorbed complex. The path itself starts 0.08 eV above the latter, and no barrier between those two was calculated.", "eV": {"r²SCAN+rVV10": 0.54, "HSE06-D3(BJ)": 0.59, "rev-vdW-DF2": 0.63, "RPBE": 0.62}, "agreement": "The slab's 3 methods with dispersion span 0.09 eV, or 17% of r²SCAN+rVV10's value.", "zero_point_term_to_add_eV": {"r²SCAN+rVV10": -0.04}}, {"quantity": "saddle's energy from the gas", "definition": "The energy of the saddle less that of the reactants apart. It's negative where the saddle lies below the gas's level.", "eV": {"r²SCAN+rVV10": -0.01, "HSE06-D3(BJ)": -0.15, "rev-vdW-DF2": 0.17, "RPBE": 0.85}, "agreement": "The slab's 3 methods with dispersion disagree on the sign, and span 0.32 eV.", "zero_point_term_to_add_eV": {"r²SCAN+rVV10": -0.03}}, {"quantity": "reverse barrier", "definition": "The energy of the saddle less that of the path's end.", "eV": {"r²SCAN+rVV10": 1.75, "HSE06-D3(BJ)": 1.79, "rev-vdW-DF2": 1.51, "RPBE": 1.49}, "agreement": "The slab's 3 methods with dispersion span 0.28 eV, or 16% of r²SCAN+rVV10's value.", "zero_point_term_to_add_eV": {"r²SCAN+rVV10": -0.04}}, {"quantity": "largest rise", "definition": "Each method's own largest rise from one state to a later one, between the reactants and the products, among the states that it calculated. In r²SCAN+rVV10 it's from the adsorbed complex to the saddle.", "eV": {"r²SCAN+rVV10": 0.54, "HSE06-D3(BJ)": 0.59, "rev-vdW-DF2": 0.63, "RPBE": 0.85}, "agreement": "The slab's 3 methods with dispersion span 0.09 eV, or 17% of r²SCAN+rVV10's value.", "zero_point_term_to_add_eV": {"r²SCAN+rVV10": -0.04}}, {"quantity": "adsorption energy", "definition": "The energy of the adsorbed complex less that of the reactants apart. It's negative where the gas binds, before it reacts. Only places near the reacting sites were searched.", "eV": {"r²SCAN+rVV10": -0.55, "HSE06-D3(BJ)": -0.74, "rev-vdW-DF2": -0.46, "RPBE": 0.23}, "agreement": "The slab's 3 methods with dispersion agree on the sign, and span 0.28 eV, or 51% of r²SCAN+rVV10's value. RPBE, without dispersion, has the opposite sign to r²SCAN+rVV10.", "zero_point_term_to_add_eV": {"r²SCAN+rVV10": 0.01}}, {"quantity": "reaction energy", "definition": "The energy of the path's end less that of the reactants apart. It's negative where the step releases energy. The product is the minimum in which this path ends, and may not be the lowest.", "eV": {"r²SCAN+rVV10": -1.76, "HSE06-D3(BJ)": -1.93, "rev-vdW-DF2": -1.35, "RPBE": -0.64}, "agreement": "The slab's 3 methods with dispersion agree on the sign, and span 0.58 eV, or 33% of r²SCAN+rVV10's value. RPBE, without dispersion, has the same sign as r²SCAN+rVV10.", "zero_point_term_to_add_eV": {"r²SCAN+rVV10": 0.01}}], "rate_constants": {"about": "log₁₀ of rates in s⁻¹ over one saddle at one site, by harmonic transition-state theory. Each takes its method's energies, and r²SCAN+rVV10's quantum vibrations of the atoms that the zero-point terms cover, with those under 50 cm⁻¹ raised to that. The spread is that of the methods with dispersion. It isn't the whole error, since tunnelling, other paths, anharmonic motion and the other atoms' entropy are left out. None is given where a barrier is too low for the theory, or from a molecule that the method binds by under 3kT. They haven't been checked against measurements, and aren't rates of growth or etching.", "tables": [{"of": "From the gas over the saddle. It's for a free site and an ideal gas at 1 Torr, and holds while adsorbed molecules mostly desorb again. None is given where they would mostly fill the site.", "rates": [{"celsius": 400, "log10_per_second": {"r²SCAN+rVV10": 1.4, "HSE06-D3(BJ)": 2.4, "rev-vdW-DF2": 0.1, "RPBE": -5.0}, "spread_in_decades": 2.3}, {"celsius": 600, "log10_per_second": {"r²SCAN+rVV10": 1.5, "HSE06-D3(BJ)": 2.3, "rev-vdW-DF2": 0.5, "RPBE": -3.5}, "spread_in_decades": 1.8}, {"celsius": 800, "log10_per_second": {"r²SCAN+rVV10": 1.6, "HSE06-D3(BJ)": 2.3, "rev-vdW-DF2": 0.8, "RPBE": -2.4}, "spread_in_decades": 1.5}, {"celsius": 1000, "log10_per_second": {"r²SCAN+rVV10": 1.7, "HSE06-D3(BJ)": 2.3, "rev-vdW-DF2": 1.0, "RPBE": -1.7}, "spread_in_decades": 1.3}]}, {"of": "From the adsorbed complex over the saddle. The molecule can desorb instead, so this doesn't rank gases by how readily they react.", "rates": [{"celsius": 400, "log10_per_second": {"r²SCAN+rVV10": 8.2, "HSE06-D3(BJ)": 7.8, "rev-vdW-DF2": 7.5, "RPBE": null}, "spread_in_decades": 0.7}, {"celsius": 600, "log10_per_second": {"r²SCAN+rVV10": 9.0, "HSE06-D3(BJ)": 8.7, "rev-vdW-DF2": 8.5, "RPBE": null}, "spread_in_decades": 0.5}, {"celsius": 800, "log10_per_second": {"r²SCAN+rVV10": 9.6, "HSE06-D3(BJ)": 9.3, "rev-vdW-DF2": 9.2, "RPBE": null}, "spread_in_decades": 0.4}, {"celsius": 1000, "log10_per_second": {"r²SCAN+rVV10": 10.0, "HSE06-D3(BJ)": 9.8, "rev-vdW-DF2": 9.6, "RPBE": null}, "spread_in_decades": 0.4}]}, {"of": "Backwards from the path's end over the saddle.", "rates": [{"celsius": 400, "log10_per_second": {"r²SCAN+rVV10": 0.1, "HSE06-D3(BJ)": -0.2, "rev-vdW-DF2": 1.9, "RPBE": 2.1}, "spread_in_decades": 2.1}, {"celsius": 600, "log10_per_second": {"r²SCAN+rVV10": 3.1, "HSE06-D3(BJ)": 2.9, "rev-vdW-DF2": 4.5, "RPBE": 4.6}, "spread_in_decades": 1.6}, {"celsius": 800, "log10_per_second": {"r²SCAN+rVV10": 5.0, "HSE06-D3(BJ)": 4.8, "rev-vdW-DF2": 6.1, "RPBE": 6.2}, "spread_in_decades": 1.3}, {"celsius": 1000, "log10_per_second": {"r²SCAN+rVV10": 6.3, "HSE06-D3(BJ)": 6.1, "rev-vdW-DF2": 7.2, "RPBE": 7.3}, "spread_in_decades": 1.1}]}]}, "states": {"about": "All of these are r²SCAN+rVV10's, unless a key names another method. An atom's number is its place in the cell, and a bonded neighbour is any atom within about 1.3 times the sum of the covalent radii, which at a saddle can be a mere contact. Energies count from the surface before the step, with any arriving gas far away. An imaginary wavenumber is from DFT's curvature along a direction that the optimiser's model gave, so its size is a lower limit. Stiff vibrations are the harmonic ones above 1300 cm⁻¹, of the atoms around the reacting bonds alone. Bader's charges are left out where their basins were doubtful, and on a slab with covalent bonds between like atoms, where their signs can mislead. Löwdin's are on another scale, and are too positive by the electrons that their orbitals miss, as their mean shows. A slab's gap and edges are those of the whole thin slab at its k-points, surface states and underside included, so they aren't the material's own. Those points omit Γ, so they can overstate even the slab's gap, and serve only to compare states. Where a molecule has no bound empty level, its LUMO is a state of its box. The dipole is the whole cell's, and is positive where its positive end is on top.", "in_order": [{"state": "the surface before the step", "is": "a minimum", "bonded_neighbours_Å": {"Ge11": "Ge23 2.49, Ge27 2.49, Ge12 2.51", "Ge12": "Ge24 2.40, Ge28 2.40, Ge11 2.51"}, "loewdin_charges_e": {"Ge11": -0.09, "Ge12": 0.22, "mean of all atoms": 0.04}, "gap_eV": {"r²SCAN+rVV10": 0.83, "HSE06-D3(BJ)": 1.22}, "band_edges_from_the_vacuum_eV": {"r²SCAN+rVV10": {"highest_filled": -5.01, "lowest_empty": -4.18}, "HSE06-D3(BJ)": {"highest_filled": -5.13, "lowest_empty": -3.91}}, "dipole_e_Å": -0.07}, {"state": "the arriving gas", "is": "a molecule of Si₂H₆", "lengths_Å": {"Si146–H147": 1.48}, "stiff_vibrations_per_cm": [2209, 2214, 2215, 2216, 2224, 2225], "bonded_neighbours_Å": {"Si146": "H149 1.48, H148 1.48, H147 1.48, Si145 2.34", "H147": "Si146 1.48"}, "loewdin_charges_e": {"Si146": 0.4, "H147": -0.07, "mean of all atoms": 0.05}, "homo_lumo_gap_eV": {"r²SCAN+rVV10": 7.19, "HSE06-D3(BJ)": 7.45}}, {"state": "the adsorbed complex", "is": "a minimum off the path, the lowest that was found with the gas whole, which may lie at another site", "energy_eV": -0.55, "lengths_Å": {"Si146–H147": 1.53, "H147–Ge12": 1.95, "Si146–Ge12": 3.31}, "stiff_vibrations_per_cm": [1914, 2202, 2214, 2221, 2222, 2243], "bonded_neighbours_Å": {"Ge12": "H147 1.95, Ge24 2.42, Ge28 2.42, Ge11 2.55", "Si146": "H149 1.48, H148 1.48, H147 1.53, Si145 2.34", "H147": "Si146 1.53, Ge12 1.95"}, "loewdin_charges_e": {"Ge12": 0.2, "Si146": 0.47, "H147": -0.09, "mean of all atoms": 0.04}, "gap_eV": {"r²SCAN+rVV10": 0.84, "HSE06-D3(BJ)": 1.23}, "dipole_e_Å": 0.18}, {"state": "the path's start", "is": "a minimum", "energy_eV": -0.47, "lengths_Å": {"Si146–Ge11": 3.68, "H147–Ge12": 1.96, "Si146–H147": 1.54}}, {"state": "the saddle", "is": "a saddle", "energy_eV": -0.01, "lengths_Å": {"Si146–Ge11": 2.83, "H147–Ge12": 1.6, "Si146–H147": 1.96}, "angles_deg": {"H147–Si146–Ge11": 92, "Si146–H147–Ge12": 95}, "imaginary_wavenumber_per_cm": 172, "stiff_vibrations_per_cm": [1801, 1948, 2146, 2192, 2207, 2215], "bonded_neighbours_Å": {"Ge11": "Ge27 2.46, Ge23 2.49, Ge12 2.67, Si146 2.83", "Ge12": "H147 1.60, Ge28 2.42, Ge24 2.46, Ge11 2.67, Si146 2.64", "Si146": "H149 1.48, H148 1.49, Si145 2.36, Ge12 2.64, Ge11 2.83", "H147": "Ge12 1.60"}, "loewdin_charges_e": {"Ge11": -0.11, "Ge12": 0.05, "Si146": 0.43, "H147": 0.01, "mean of all atoms": 0.04}, "gap_eV": {"r²SCAN+rVV10": 0.87, "HSE06-D3(BJ)": 1.26}, "dipole_e_Å": 0.1}, {"state": "the path's end", "is": "a minimum", "energy_eV": -1.76, "lengths_Å": {"Si146–Ge11": 2.38, "H147–Ge12": 1.54, "Si146–H147": 4.15}, "stiff_vibrations_per_cm": [1887, 2046, 2172, 2192, 2200, 2218], "bonded_neighbours_Å": {"Ge11": "Si146 2.38, Ge27 2.42, Ge23 2.42, Ge12 2.49", "Ge12": "H147 1.54, Ge28 2.42, Ge24 2.42, Ge11 2.49", "Si146": "H148 1.49, H149 1.49, Si145 2.34, Ge11 2.38", "H147": "Ge12 1.54"}, "loewdin_charges_e": {"Ge11": -0.01, "Ge12": 0.09, "Si146": 0.29, "H147": -0.02, "mean of all atoms": 0.04}, "gap_eV": {"r²SCAN+rVV10": 0.87, "HSE06-D3(BJ)": 1.26}, "dipole_e_Å": 0.15}]}, "structures": {"about": "Positions in Å of the reacting groups and the atoms that hold them, with the vacuum along +z. The slab is periodic in its plane, so two bonded atoms may be printed a cell apart. The minima and saddles are r²SCAN+rVV10's.", "the path's start": "Ge11 8.18 7.65 15.61; Ge12 10.60 7.71 14.85; Ge23 7.76 5.88 13.93; Ge24 11.47 5.63 13.96; Ge27 7.74 9.45 13.96; Ge28 11.45 9.76 13.90; Si145 9.36 9.55 18.54; Si146 10.97 7.93 17.99; H147 11.50 8.09 16.56; H148 12.20 8.05 18.82; H149 10.45 6.54 18.06; H150 10.04 10.67 19.24; H151 8.65 10.08 17.35; H152 8.38 8.91 19.45", "the saddle": "Ge11 8.17 7.71 15.53; Ge12 10.78 7.74 15.00; Ge23 7.77 5.86 13.92; Ge24 11.40 5.60 13.94; Ge27 7.82 9.48 13.85; Ge28 11.46 9.78 13.90; Si145 8.46 10.06 17.93; Si146 10.11 8.44 17.46; H147 11.55 7.61 16.41; H148 11.37 9.00 18.03; H149 9.81 7.18 18.18; H150 9.06 11.18 18.71; H151 7.86 10.72 16.70; H152 7.34 9.45 18.69", "the path's end": "Ge11 8.44 7.71 15.21; Ge12 10.93 7.71 15.15; Ge23 7.75 5.79 13.91; Ge24 11.44 5.67 13.96; Ge27 7.80 9.58 13.81; Ge28 11.46 9.73 13.93; Si145 6.97 10.39 17.49; Si146 7.36 8.09 17.29; H147 11.44 7.71 16.61; H148 8.13 7.59 18.46; H149 6.01 7.45 17.30; H150 6.98 10.92 18.88; H151 8.07 11.18 16.78; H152 5.71 10.78 16.80"}, "run_times": ["relaxations with the learned potential PET-MAD and D3(BJ) (144 atoms): 39 s on 8 vCPUs (AMD EPYC).", "r²SCAN+rVV10 relaxation in our DFT code, with the learned potential PET-MAD choosing the steps, 5 runs (144 to 152 atoms): 80 to 452 s each on 16 vCPUs (AMD EPYC, Intel Xeon).", "r²SCAN+rVV10 single point in our DFT code, with a search for lower electronic states, 8 runs (144 to 152 atoms): 151 to 385 s each on 16 vCPUs (AMD EPYC, AMD EPYC 9755, Intel Xeon).", "search for the step's paths with the learned potential PET-MAD and D3(BJ), 2 runs (152 to 166 atoms): 993 to 4,318 s each on 16 vCPUs (AMD EPYC, Intel Xeon).", "r²SCAN+rVV10 relaxation of a molecule in our DFT code, with the learned potential PET-MAD choosing the steps (8 atoms): 16 s on 8 vCPUs (AMD EPYC).", "r²SCAN+rVV10 single point of a molecule in our DFT code, with a search for lower electronic states (8 atoms): 25 s on 8 vCPUs (AMD EPYC).", "r²SCAN+rVV10 search for saddles and their ends in our DFT code, with the learned potential PET-MAD choosing the steps (152 atoms): 3,599 s on 16 vCPUs (Intel Xeon).", "rev-vdW-DF2 single point of a molecule in our DFT code, with a search for lower electronic states (8 atoms): 11 s on 8 vCPUs (AMD EPYC).", "RPBE single point of a molecule in our DFT code, with a search for lower electronic states (8 atoms): 6 s on 8 vCPUs (AMD EPYC).", "HSE06-D3(BJ) single point of a molecule in our DFT code, with a search for lower electronic states (8 atoms): 13 s on 8 vCPUs (AMD EPYC).", "rev-vdW-DF2 single point in our DFT code, with a search for lower electronic states (144 atoms): 107 s on 16 vCPUs (AMD EPYC).", "RPBE single point in our DFT code, with a search for lower electronic states (144 atoms): 121 s on 16 vCPUs (Intel Xeon).", "HSE06-D3(BJ) single point in our DFT code, with a search for lower electronic states (144 atoms): 1,193 s on 16 vCPUs (Intel Xeon).", "rev-vdW-DF2 single points on 3 structures in our DFT code, with a search for lower electronic states (152 atoms): 732 s on 16 vCPUs (Intel Xeon).", "RPBE single points on 3 structures in our DFT code, with a search for lower electronic states (152 atoms): 300 s on 16 vCPUs (AMD EPYC).", "HSE06-D3(BJ) single points on 3 structures in our DFT code, with a search for lower electronic states (152 atoms): 3,336 s on 16 vCPUs (Intel Xeon).", "r²SCAN+rVV10 force constants by finite differences in our DFT code, 4 runs (144 to 152 atoms): 1,115 to 4,392 s each on 16 vCPUs (AMD EPYC 9R45, Intel Xeon, Intel Xeon 6975P-C).", "r²SCAN+rVV10 force constants by finite differences in our DFT code (8 atoms): 80 s on 8 vCPUs (AMD EPYC)."]}